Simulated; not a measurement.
{"formula": "Ac2SeS2", "space_group": "P-3m1", "property": "spin–orbit splittings at the band edges", "method": {"name": "r²SCAN with spin–orbit coupling", "program": "dft", "known_error": "In our tests on 11 semiconductors with no atom heavier than tellurium, r²SCAN's split-off energies were typically 5% under the measured ones (in Carrier and Wei, arXiv:cond-mat/0403409), while its gaps are usually too narrow, and its spin splittings have had only one test against measurement (Sakano et al., arXiv:1205.3005)."}, "notes": ["The bands, and so the gap, were made self-consistent with spin–orbit coupling, with no atom moved.", "The crystal has an inversion, which with time reversal keeps every level twofold, so no band's spins are split.", "The remaining notes are on the crystal's structure and ground state.", "The gap in r²SCAN+rVV10 is typically 20 to 30% too narrow, by our tests."], "caution": "Some of these results are doubtful; see the notes after them.", "structure": {"cell": {"a": 4.839, "c": 7.533}, "sites": [["Ac", "2d", "1/3", "2/3", 0.2482], ["Se", "1a", 0, 0, 0], ["S", "2d", "1/3", "2/3", 0.6445]], "relaxed_in": "r²SCAN+rVV10", "starting_structure": "a calculated one from the Alexandria database"}, "values": {"r²SCAN_gap_without_the_coupling_eV": 2.84, "r²SCAN_gap_with_the_coupling_eV": 2.82, "valence_top_at": "Γ", "conduction_bottom_at": "M", "valence_spin_splitting_meV": 0, "valence_spin_splitting_coefficient_α_eV_Å": 0, "conduction_spin_splitting_meV": 0, "conduction_spin_splitting_coefficient_α_eV_Å": 0}, "ground_state": {"method": "r²SCAN+rVV10", "program": "dft", "energy_above_hull_meV_per_atom": 23, "magnetic_order": "none"}, "notes_on_the_results": {"notes": ["Without the coupling, the valence edge at Γ has three levels within 520 meV. With it, the second pair of levels there lies 422 meV lower than the first, and the third 729 meV lower. The closest fit to one threefold level has a split-off energy of 380 meV. That doesn't count as a value, since levels so far apart may be unrelated, and fit by chance.", "Without the coupling, the conduction edge isn't a threefold level that lies clear of the other bands, so it gets no split-off energy.", "The remaining notes are on the crystal's structure and ground state.", "The crystal lies 23 meV per atom above another structure of this formula, one from our own calculations in space group Pnma."]}, "run_times": {"this_property": ["r²SCAN single point, 2 runs (5 atoms): 6 s (75 k-points) and 14 s (288 k-points) on 4 vCPUs (Intel Xeon).", "r²SCAN single point with band energies, 2 runs (5 atoms, 75 k-points): 14 s (bands at 68 k-points) and 14 s (bands at 33 k-points) on 4 vCPUs (Intel Xeon).", "r²SCAN+SOC single point with band energies (5 atoms, 75 k-points, with a search for the band edges over many further k-points): 36 s on 16 vCPUs (AMD EPYC).", "Together these used 13 vCPU-minutes."]}}